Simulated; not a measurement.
{"formula": "Cu3VTe4", "space_group": "P-43m", "property": "point defect", "of": {"defect": "Si on V's site"}, "method": {"name": "r²SCAN+rVV10 supercell at one k-point, searched from several starting structures in PBEsol, corrected for its size, and set against HSE06's band edges", "program": "VASP 6.6.1, with our DFT code for the band edges and the permittivity, and pydefect 0.10.1 for the correction", "known_error": "Twenty-four acceptors' levels were 0.26 eV from measured ones on average, and mostly too deep; formation energies were 0.5 eV off for Schottky and Frenkel pairs, nearly all in halides, and a like calculation of neutral oxygen vacancies was 0.8 eV off."}, "notes": ["Charges from +1 to −1 were calculated, in a supercell of 48 atoms whose images lie 10.1 Å apart. There, at one mean-value k-point, away from Γ, VASP relaxed eight defect structures with PBEsol, and then, with r²SCAN+rVV10, the best at each charge that the defect held. A relaxation stops, often at its first step in the second functional, once it is predicted to gain under 4 meV more in the first or 8 meV in the second, and that gain is counted. One that runs out of steps may have up to 50 meV left. The size correction (after Kumagai and Oba) uses a static permittivity of 11.4.", "The remaining notes are on the crystal's structure and ground state.", "r²SCAN+rVV10 puts Cu's and Ag's filled d levels too high, so such a compound's gap is typically 0.6 to 1.1 eV too narrow, and can close."], "caution": "Some of these results are doubtful; see the notes after them.", "structure": {"cell": {"a": 5.846}, "sites": [["Cu", "3c", 0, 0.5, 0.5], ["V", "1b", 0.5, 0.5, 0.5], ["Te", "4e", 0.2467, 0.2467, 0.2467]], "relaxed_in": "r²SCAN+rVV10", "starting_structure": "a calculated one from the Materials Project"}, "values": {"host_band_gap_eV": 1.1, "stable_charges": [0, -1], "transition_levels": [{"charges": "0/-1", "above_valence_band_eV": 0.08, "below_conduction_band_eV": 1.02, "kind": "probably a shallow acceptor"}], "formation_energy_with_fermi_level_at_valence_band_top_eV": {"0": 1.33, "-1": 1.42}, "formation_energy_with_fermi_level_in_mid_gap_eV": 0.87, "growth_for_these_energies": {"favours_the_defect": "most", "chemical_potentials_from_elements_at_0_K_eV": {"Si": -0.06, "V": -1.36}, "in_equilibrium_with": ["solid Cu₃SiTe₄ from Alexandria"]}, "unpaired_electrons": {"0": 1, "-1": 0}}, "ground_state": {"method": "r²SCAN+rVV10", "program": "our DFT code", "energy_above_hull_meV_per_atom": 0, "magnetic_order": "none"}, "notes_on_the_results": {"notes": ["Aligned by the mean electrostatic potential, HSE06's valence-band top lies 0.32 eV below r²SCAN+rVV10's, and its conduction-band bottom 0.05 eV above r²SCAN+rVV10's, whose gap is 0.72 eV with the supercell's settings. These values leave out spin–orbit coupling, which narrows the ground state's gap by 0.09 eV. Unless it is said below, a deep level stays put while those edges move, so its depth changes by that edge's shift.", "At a charge of 0 the hole has a wide orbital made of the band's own states, so that hole's energy is counted from the valence-band top, and moves with it from r²SCAN to HSE06.", "At a charge of −1, it has 3 Cu at 2.45 to 2.49 Å and 4 Te at 2.54 to 2.73 Å, where V had 4 Te at 2.56 Å and 6 Cu at 2.92 Å (of which 3 Cu are now 3.33 Å away), and lies 0.5 Å off the site. At a charge of 0, with one unpaired electron and 36% of the atoms' spin on two Cu, three Te and one V, it has 3 Cu at 2.44 to 2.49 Å and 4 Te at 2.54 to 2.72 Å, where V had 4 Te at 2.56 Å and 6 Cu at 2.92 Å (of which 3 Cu are now 3.33 to 3.38 Å away), and lies 0.6 Å off the site.", "The level (0/−1) is probably shallow, since nearly all of its depth is the correction for the cell's size. Only the nearest neighbours are listed, so longer bonds may be left out."]}, "run_times": {"this_property": ["Our DFT code, r²SCAN single point, 2 runs (8 atoms): 5 s (54 k-points) and 9 s (256 k-points) on 4 vCPUs (Intel Xeon).", "Our DFT code, r²SCAN single point with band energies (8 atoms, 108 k-points, bands at 51 k-points): 8 s on 16 vCPUs (Intel Xeon).", "Our DFT code, r²SCAN single point with band energies, 2 runs (8 atoms): 7 s (108 k-points, bands at 44 k-points) and 7 s (5×5×5 k-mesh, bands at 4 k-points) on 4 vCPUs.", "Our DFT code, HSE06 single point with band energies (8 atoms, 5×5×5 k-mesh, bands at 4 k-points): 96 s on 16 vCPUs (AMD EPYC).", "Our DFT code, HSE06 single point (8 atoms, 5×5×5 k-mesh): 23 s on 16 vCPUs (AMD EPYC).", "Our DFT code, r²SCAN DFPT Γ-point phonons, permittivity and Born charges with their ground state (8 atoms, 108 k-points, further k-points of its own for the field's response): 1.8 min on 4 vCPUs (Intel Xeon 6975P-C).", "pydefect, finite-size charge corrections, 7 runs: 2 to 3 s each on 4 vCPUs (AMD EPYC), summing to 17 s.", "Its runs, timed or not, include those on the perfect crystal, and any on an element, but not those behind its hull of competing phases."]}}